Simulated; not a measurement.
{"formula": "SrSe", "space_group": "Fm-3m", "property": "point defect", "of": {"defect": "Se vacancy"}, "method": {"name": "HSE06 supercell at one k-point, with the atoms held where r²SCAN+rVV10 left them after a search in PBEsol, and corrected for its size", "program": "VASP 6.6.1, with our DFT code for the band gap and the permittivities, and pydefect 0.10.1 for the correction", "known_error": "Seven anion vacancies' levels were 0.5 eV from measured ones on average."}, "notes": ["Charges from +2 to 0 were calculated, in a supercell of 54 atoms whose images lie 13.2 Å apart. There, at one mean-value k-point, away from Γ, VASP relaxed seven defect structures with PBEsol, and then, with r²SCAN+rVV10, the best at each charge that the defect held. A relaxation stops, often at its first step in the second functional, once it is predicted to gain under 4 meV more in the first or 8 meV in the second, and that gain is counted. One that runs out of steps may have up to 50 meV left. The size correction (after Kumagai and Oba) uses a static permittivity of 10.2.", "The remaining notes are on the crystal's structure and ground state.", "The gap in r²SCAN+rVV10 is typically 20 to 30% too narrow, by our tests."], "caution": "Some of these results are doubtful; see the notes after them.", "values": {"host_band_gap_eV": 3.06, "stable_charges": [2, 1, 0], "further_charges_may_be_stable": true, "transition_levels": [{"charges": "+2/+1", "above_valence_band_eV": 1.37, "below_conduction_band_eV": 1.69}, {"charges": "+1/0", "above_valence_band_eV": 2.52, "below_conduction_band_eV": 0.54}]}, "structure": {"cell": {"a": 6.243}, "sites": [["Sr", "4a", 0, 0, 0], ["Se", "4b", 0.5, 0.5, 0.5]], "relaxed_in": "r²SCAN+rVV10", "starting_structure": "a measured one from the Crystallography Open Database"}, "ground_state": {"method": "r²SCAN+rVV10", "program": "our DFT code", "energy_above_hull_meV_per_atom": 0, "magnetic_order": "none"}, "notes_on_the_results": {"notes": ["VASP then ran HSE06 on three of the defect's structures and on the perfect cell, with the atoms held. Those are the states that were stable in r²SCAN or might become so, and the hybrid hasn't tested any other charge. The valence-band top is the perfect cell's highest level, moved by r²SCAN's step from its k-point to the true top, and the gap of 3.1 eV is HSE06's by our DFT code.", "As the Fermi level rises through the gap, the defect's charge goes from +2 to +1, then 0. (+2/+1) lies 1.37 eV above the valence-band top and 1.69 eV below the conduction-band bottom. (+1/0) lies 2.52 eV above the valence-band top and 0.54 eV below the conduction-band bottom. No negative state was found to be stable in the gap.", "Counting from the valence-band top, the study from r²SCAN+rVV10's energies, in the same gap, has (+2/+1) at 1.24 eV; (+1/0) at 2.51 eV.", "At a charge of +2, its 6 nearest Sr (at first 3.12 Å away) move about 0.2 Å outwards. At a charge of +1, with one unpaired electron and 61% of the atoms' spin on six Sr, its 6 nearest Sr (at first 3.12 Å away) move about 0.1 Å outwards. At a charge of 0, its 6 nearest Sr (at first 3.12 Å away) move by under 0.05 Å on average.", "No run was made at a negative charge, since the search stops where PBEsol shows no level of the defect's own for more electrons, so such a state isn't ruled out.", "HSE06 often makes so wide a gap too narrow, by a few tenths of an eV or, in the widest, by over 2 eV, so levels may lie further from one edge or both than is given, and one just inside the true gap may be missed."]}, "run_times": {"this_property": ["Our DFT code, r²SCAN single point, 2 runs (2 atoms): 4 s (5×5×5 k-mesh) and 5 s (9×9×9 k-mesh) on 4 vCPUs (AMD EPYC).", "Our DFT code, r²SCAN single point with band energies, 2 runs (2 atoms, 5×5×5 k-mesh): 3 s (bands at 6 k-points) and 5 s (bands at 46 k-points) on 4 vCPUs (AMD EPYC).", "Our DFT code, HSE06 single point with band energies (2 atoms, 5×5×5 k-mesh, bands at 1 k-point): 9 s on 16 vCPUs (Intel Xeon).", "Our DFT code, r²SCAN single point with band energies (2 atoms, 7×7×7 k-mesh, bands at 4 k-points): 6 s on 4 vCPUs (Intel Xeon).", "Our DFT code, r²SCAN DFPT Γ-point phonons, permittivity and Born charges with their ground state (2 atoms, 5×5×5 k-mesh, further k-points of its own for the field's response): 25 s on 4 vCPUs (Intel Xeon).", "pydefect, finite-size charge corrections, 8 runs: 2 to 3 s each on 4 vCPUs, summing to 19 s.", "Its runs, timed or not, include those on the perfect crystal, and the semilocal search for the defect's structures."]}}